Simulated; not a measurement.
{"formula": "ZnMnF4", "space_group": "P2_1/c", "property": "phonon spectrum", "method": {"name": "harmonic phonons by finite displacements in r²SCAN+U", "program": "The DFT code for the forces and phonopy 4.13 for the interpolation, with our own scripts for the force constants and sums", "known_error": "In our tests of r²SCAN on magnetic insulators, mostly with a U, the highest optical frequency at Γ, without any longitudinal shift, was typically 1% from the measured one and at worst 35% (17 crystals), and the entropy, which lacks the spins' part, up to 22% too low (4)."}, "notes": ["The force constants are from frozen waves at 8 distinct wavevectors, on a superlattice that is at least 9 Å across.", "The LO–TO splitting is from Born charges and ε∞ found by perturbation theory with PBEsol+U, on the crystal as relaxed in PBEsol+U, with a U of 3.9 eV on Mn, so the longitudinal modes and the highest frequency are less sure than the rest.", "On a superlattice under 10 Å across the displacements may be off by 5% or more, since it has few of the long waves on which they rest.", "The sums over the modes are given whether or not the crystal survives to each temperature, and leave out anharmonicity, thermal expansion and the spins' part.", "An instability between the calculated wavevectors could be missed, as could a weak one to a uniform strain.", "The Debye temperature is that of a Debye spectrum with the same mean frequency, and can lie far from the usual one, which rests on the sound waves.", "The dispersion's lines are in the reciprocal axes of the conventional cell, and run from Γ up to the wave that doubles the primitive cell. A point with * is interpolated, which is least sure for the lowest branches, and can make a real mode imaginary. At ζ = 0 the longitudinal modes have their shift for that direction. On a superlattice under 10 Å across, a low mode with * can be off by half or more, as one was in our test of HfVGe.", "Wavevectors q are in the reciprocal axes of the conventional cell.", "The remaining notes are on the crystal's structure and ground state.", "In our tests on five chlorides and bromides, the gap in r²SCAN with a U was up to 1.5 eV too narrow. We have tested no fluoride, whose gap may be several eV too narrow.", "r²SCAN+U can choose the wrong magnetic order, or give one to a crystal that really has none."], "structure": {"cell": {"a": 5.746, "b": 4.818, "c": 5.751, "beta": 111.73}, "sites": [["Zn", "2a", 0, 0, 0], ["Mn", "2d", 0.5, 0, 0.5], ["F", "4e", 0.1423, 0.2031, 0.3387], ["F", "4e", 0.3416, 0.6808, 0.6387]], "relaxed_in": "r²SCAN+U (U = 1.7 eV on Mn)", "starting_structure": "a calculated one from the Alexandria database"}, "values": {"has_imaginary_modes": false, "highest_frequency_cm-1": 503, "optical_frequencies_at_gamma_cm-1": [56, 93, 93, 116, 140, 140, 147, 150, 158, 159, 164, 165, 236, 243, 244, 246, 249, 262, 269, 280, 285, 294, 325, 334, 340, 348, 369, 372, 408, 414, 435, 435, 498], "frequencies_at_zone_boundary_cm-1": {"q = (1/2, 1/2, 1/2)": [59, 59, 87, 87, 96, 96, 137, 137, 140, 140, 155, 155, 165, 165, 165, 165, 243, 243, 268, 268, 275, 275, 302, 302, 313, 313, 337, 337, 371, 371, 409, 409, 435, 435, 465, 465], "q = (0, 1/2, 0)": [64, 64, 86, 86, 101, 101, 141, 141, 158, 158, 172, 172, 179, 179, 183, 183, 237, 237, 245, 245, 252, 252, 304, 304, 314, 314, 340, 340, 348, 348, 357, 357, 459, 459, 500, 500], "q = (1/2, 0, 0)": [72, 74, 87, 92, 94, 117, 129, 153, 158, 167, 168, 173, 175, 183, 201, 201, 213, 219, 227, 245, 263, 274, 290, 294, 296, 314, 317, 332, 370, 382, 399, 405, 454, 466, 469, 484], "q = (0, 0, 1/2)": [74, 74, 89, 89, 105, 105, 141, 141, 163, 163, 173, 173, 175, 175, 206, 206, 211, 211, 240, 240, 273, 273, 284, 284, 308, 308, 322, 322, 373, 373, 410, 410, 455, 455, 478, 478], "q = (0, 1/2, 1/2)": [83, 83, 96, 96, 119, 119, 120, 120, 153, 153, 156, 156, 184, 184, 190, 190, 234, 234, 247, 247, 280, 280, 291, 291, 300, 300, 321, 321, 377, 377, 383, 383, 462, 462, 472, 472], "q = (1/2, 0, 1/2)": [84, 84, 99, 99, 109, 109, 150, 150, 157, 157, 164, 164, 171, 171, 184, 184, 239, 239, 243, 243, 257, 257, 307, 307, 333, 333, 342, 342, 349, 349, 359, 359, 451, 451, 499, 499], "q = (1/2, 1/2, 0)": [89, 89, 94, 94, 114, 114, 123, 123, 148, 148, 161, 161, 183, 183, 191, 191, 235, 235, 244, 244, 274, 274, 297, 297, 307, 307, 317, 317, 370, 370, 391, 391, 460, 460, 472, 472]}, "dispersion_cm-1": {"(ζ, 0, 0)": {"ζ = 0": [0, 0, 0, 56, 93, 94, 116, 140, 140, 150, 152, 158, 159, 164, 172, 236, 243, 244, 246, 250, 262, 269, 285, 288, 325, 329, 340, 348, 350, 369, 408, 414, 430, 435, 484, 498], "ζ = 1/4*": [41, 50, 71, 93, 95, 107, 129, 132, 140, 148, 154, 159, 165, 176, 188, 220, 235, 244, 253, 255, 255, 262, 274, 288, 317, 318, 323, 346, 366, 374, 394, 422, 433, 452, 478, 493], "ζ = 1/2": [72, 74, 87, 92, 94, 117, 129, 153, 158, 167, 168, 173, 175, 183, 201, 201, 213, 219, 227, 245, 263, 274, 290, 294, 296, 314, 317, 332, 370, 382, 399, 405, 454, 466, 469, 484]}, "(0, ζ, 0)": {"ζ = 0": [0, 0, 0, 56, 93, 93, 116, 140, 140, 147, 156, 158, 159, 165, 210, 236, 243, 244, 249, 251, 262, 269, 280, 286, 294, 326, 334, 340, 349, 372, 408, 414, 430, 435, 496, 498], "ζ = 1/4*": [46, 68, 78, 81, 83, 89, 109, 144, 145, 151, 158, 164, 170, 171, 204, 208, 240, 241, 243, 256, 257, 261, 294, 295, 298, 323, 336, 343, 347, 363, 376, 380, 451, 452, 497, 499], "ζ = 1/2": [64, 64, 86, 86, 101, 101, 141, 141, 158, 158, 172, 172, 179, 179, 183, 183, 237, 237, 245, 245, 252, 252, 304, 304, 314, 314, 340, 340, 348, 348, 357, 357, 459, 459, 500, 500]}, "(0, 0, ζ)": {"ζ = 0": [0, 0, 0, 56, 93, 93, 116, 140, 140, 150, 150, 158, 159, 164, 176, 236, 243, 244, 246, 249, 262, 269, 285, 287, 322, 325, 340, 348, 359, 369, 408, 414, 434, 435, 478, 498], "ζ = 1/4*": [41, 49, 73, 92, 95, 108, 130, 131, 141, 149, 149, 161, 169, 173, 191, 219, 235, 241, 255, 256, 257, 262, 277, 283, 313, 318, 328, 343, 367, 371, 403, 423, 433, 453, 472, 493], "ζ = 1/2": [74, 74, 89, 89, 105, 105, 141, 141, 163, 163, 173, 173, 175, 175, 206, 206, 211, 211, 240, 240, 273, 273, 284, 284, 308, 308, 322, 322, 373, 373, 410, 410, 455, 455, 478, 478]}}, "density_of_states": {"bin_width_cm-1": 40, "percent_of_modes": [0, 5, 11, 15, 11, 7, 12, 11, 7, 8, 3, 7, 3]}, "mean_frequency_cm-1": 247, "mean_frequency_by_element_cm-1": {"Zn": 188, "Mn": 202, "F": 274}, "debye_temperature_of_the_mean_frequency_K": 475, "widest_gap_cm-1": 0, "zero_point_energy_meV_per_atom": 46.0, "vibrational_free_energy_meV_per_atom": {"50 K": 46, "100 K": 44, "200 K": 31, "298 K": 9, "600 K": -100, "1000 K": -301}, "vibrational_entropy_J_per_K_mol_atoms": {"50 K": 1.8, "100 K": 7.0, "200 K": 17.5, "298 K": 25.7, "600 K": 41.9, "1000 K": 54.3}, "isochoric_heat_capacity_J_per_K_mol_atoms": {"50 K": 4.2, "100 K": 11.2, "200 K": 18.9, "298 K": 21.8, "600 K": 24.1, "1000 K": 24.6}, "isochoric_specific_heat_at_298_K_J_per_g_K": 0.665, "mean_on_site_force_constant_N_per_m": {"Zn": 170, "Mn": 167, "F": 100}, "rms_displacement_along_one_axis_at_298_K_Å": {"Zn": 0.089, "Mn": 0.094, "F": 0.115}, "rms_displacement_along_one_axis_at_0_K_Å": {"Zn": 0.043, "Mn": 0.045, "F": 0.065}, "rms_displacement_by_axis_at_298_K_Å": {"Zn": {"a": 0.087, "b": 0.093, "c": 0.09}, "Mn": {"a": 0.097, "b": 0.097, "c": 0.094}, "F": {"a": 0.116, "b": 0.122, "c": 0.116}}}, "ground_state": {"method": "r²SCAN+U", "program": "dft", "energy_above_hull_meV_per_atom": 3, "magnetic_order": "antiferromagnetic"}, "notes_on_the_results": {"notes": ["The optical frequencies at Γ are without the shift of the longitudinal modes, which takes none above the highest.", "The zone's boundary is listed only where a wave doubles the cell. The softest mode there has 45% of its kinetic energy on Mn, 35% on Zn and 21% on F. Mn moves furthest.", "The spectrum has no gap wider than 6 cm⁻¹.", "The forces are those of its calculated antiferromagnetic order at 0 K."]}, "run_times": {"this_property": ["r²SCAN+U single point, 92 runs (spin-polarised): from 17 s (24 atoms, 64 k-points) to 52 s (48 atoms, 32 k-points) on 16 vCPUs, summing to 46 min.", "PBEsol+U single point (24 atoms, 36 k-points, spin-polarised): 15 s on 4 vCPUs (AMD EPYC).", "PBEsol+U single point (24 atoms, 144 k-points, spin-polarised): 11 s on 16 vCPUs (AMD EPYC).", "PBEsol+U relaxation (24 atoms, 36 k-points, spin-polarised, 5 steps): 10 s on 16 vCPUs (AMD EPYC).", "PBEsol+U single point with band energies, 2 runs (24 atoms, 144 k-points, spin-polarised): 13 s (bands at 20 k-points) and 27 s (bands at 92 k-points) on 16 vCPUs (AMD EPYC).", "PBEsol+U DFPT permittivity and Born charges with their ground state (24 atoms, 36 k-points, further k-points of its own for the field's response, spin-polarised): 38 s on 16 vCPUs (AMD EPYC).", "phonopy, phonon spectrum and thermal properties from given force constants (12 atoms): 4 s on 4 vCPUs (AMD EPYC).", "phonopy, phonon density of states from given force constants (12 atoms): 3 s on 4 vCPUs (AMD EPYC).", "phonopy, phonon dispersion from given force constants (12 atoms): 2 s on 4 vCPUs (AMD EPYC).", "Together these used 13 vCPU-hours."]}}